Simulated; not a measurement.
{"formula": "LaCe2Pd4Ge2Si2", "space_group": "Immm", "property": "magnetic ground state among collinear orders", "method": {"name": "r²SCAN", "program": "dft", "known_error": "On compounds of Ce, Yb and the actinides in our tests, it told rightly whether a magnet has a net moment or is an antiferromagnet in 29 of 41, and gave moments to 30 of 43 that have no magnetic order. Its competing phases and elements may have used any of our builds. Put on one zero, their energies agreed within 0.13 meV per atom in nine of ten, but about one magnetic run in fifty ended in another state."}, "notes": ["The moments are spins alone, and a site's is that within a sphere whose radius is about 0.4 of its atom's shortest bond.", "r²SCAN leaves the 4f electron of trivalent Ce at the Fermi level, which can make an insulator a metal. A partly filled 4f shell has several states in r²SCAN, and a calculation can end in one that is up to 0.1 eV per atom above the lowest.", "r²SCAN can give a metal moments that are too large, or that the real one lacks, and can choose the wrong order.", "The moment on Ce is the spin alone, without the orbital moment, which opposes the spin and is usually larger."], "caution": "Some of these results are doubtful; see the notes after them.", "values": {"magnetic_order": "antiferromagnetic", "kind_of_order_is_decided_in_this_method": false, "net_moment_μB_per_formula_unit": 0.0, "site_moments_μB": {"Ce": [0.93, -0.93]}, "list_of_orders": [{"order": "the ground state's order (spins opposed in none of the Ce–Ce pairs at 4.20 Å, none at 4.33 Å, all at 5.88 Å and none at 7.34 Å)", "energy_meV_per_magnetic_atom": -4.5}, {"order": "spins opposed in all of the Ce–Ce pairs at 4.20 Å, all at 4.33 Å, half at 5.88 Å and all at 7.34 Å", "energy_meV_per_magnetic_atom": -3.8}, {"order": "spins opposed in all of the Ce–Ce pairs at 4.20 Å, all at 4.33 Å, half at 5.88 Å and none at 7.34 Å", "energy_meV_per_magnetic_atom": -3.6}, {"order": "spins opposed in none of the Ce–Ce pairs at 4.20 Å, none at 4.33 Å, all at 5.88 Å and all at 7.34 Å", "energy_meV_per_magnetic_atom": -3.2}, {"order": "parallel spins", "energy_meV_per_magnetic_atom": 0}]}, "structure": {"cell": {"a": 4.202, "b": 4.328, "c": 24.771}, "sites": [["La", "2a", 0, 0, 0], ["Ce", "4j", 0.5, 0, 0.3519], ["Pd", "4i", 0, 0, 0.2491], ["Pd", "4j", 0.5, 0, 0.1028], ["Ge", "4i", 0, 0, 0.4488], ["Si", "4j", 0.5, 0, 0.1996]], "relaxed_in": "r²SCAN", "starting_structure": "a calculated one from the Open Quantum Materials Database"}, "ground_state": {"method": "r²SCAN", "program": "dft", "energy_above_hull_meV_per_atom": 4}, "notes_on_the_results": {"notes": ["By their coarse meshes of k-points, the list's energies can be several meV off.", "The magnetic order is undecided, since the lowest states are too close to rank with confidence. One of them has a net moment of 2.1 μB per formula unit, and the values are for another. Spins are parallel out to 4.33 Å, and opposed in all of the Ce–Ce pairs at 5.88 Å and in none at 6.03 Å. The spins form (001) layers 5.0 to 7.3 Å apart, two up and two down.", "This is the lowest state found from 11 collinear starts. The list's distances and energies, per Ce, are from rougher runs with fewer k-points, on the structure relaxed from parallel spins. With the full k-points, and relaxed only where that promised a gain, this state lies 3.9 meV per Ce below parallel spins. Relaxing this order promised next to no gain, so its structure is the one to which the parallel start relaxed. The list leaves out further states, from −2.4 up."]}}